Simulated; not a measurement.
{"formula": "Li2AuSn2", "space_group": "I4_1/amd", "property": "surface energy and work function", "of": {"face": "(1 0 1)", "termination": "Sn, with Li at 0.67 Å beneath it as cut"}, "method": {"name": "r²SCAN on a slab", "program": "dft", "known_error": "In our r²SCAN tests, work functions were 0.2 eV too low on average and up to 0.7 (37 faces of 16 crystals), and five elements' mean surface energies within 21% of measurement; compounds' are untested."}, "notes": ["The surface stress is rough: in our test on one face of a metal, it went from 0.8 to 1.9 N/m with the mesh and the thickness.", "The slab is bare and stoichiometric. A learned potential (PET-OMat) chose its cut and starting positions, from which r²SCAN relaxed it. A reconstruction may have been missed, and no other thickness was tried.", "The values leave out spin–orbit coupling."], "caution": "Some of these results are doubtful; see the notes after them.", "values": {"surface_energy_J_per_m2": 0.81, "work_function_eV": 3.73, "tensile_surface_stress_averaged_over_directions_N_per_m": 0.3, "outer_atoms_move_out_from_slab_middle_A": {"Sn": -1.19}}, "structure": {"origin_choice": 2, "cell": {"a": 4.582, "c": 19.755}, "sites": [["Li", "8e", 0, 0.25, 0.0511], ["Au", "4a", 0, 0.75, 0.125], ["Sn", "8e", 0, 0.25, 0.202]], "relaxed_in": "r²SCAN", "starting_structure": "a calculated one from the Materials Project", "slab": {"atoms": 30, "thickness_A": 13.4, "surface_cell": {"a": 4.58, "b": 10.4, "gamma": 102.7}}}, "ground_state": {"method": "r²SCAN", "program": "dft", "energy_above_hull_meV_per_atom": 0, "magnetic_order": "none"}, "notes_on_the_results": {"notes": ["Relaxing forms new Li–Li bonds of 2.80 Å in place of severed ones.", "It moves Li atoms by up to 2.6 Å, so the values are of a face that has rearranged, and may no longer end as it was cut.", "The cut breaks 21.5 Li–Sn (3.01 to 3.24 Å), 6.5 Sn–Sn (2.97 Å), 4.3 Au–Sn (2.75 Å), 4.3 Li–Au (2.72 Å) and 2.2 Li–Li (3.05 Å) bonds per nm², for the two new faces together.", "Another cut of this face gives 0.67 J/m²."]}, "run_times": {"this_property": ["The learned potential PET-OMat, first guess at the structure, which DFT may not use (10 atoms): 8 s on 4 vCPUs (AMD EPYC).", "The learned potential PET-OMat, screening and relaxations of candidate slabs, 3 runs (at most 112 atoms): from 48 s (1 face) to 5.2 min (13 faces) on 16 vCPUs (AMD EPYC), summing to 7.0 min.", "r²SCAN relaxation in a fixed cell, 4 runs (cell with vacuum): from 41 s (40 atoms, 36 k-points, 5 steps) to 71 s (30 atoms, 32 k-points, 8 steps) on 16 vCPUs (AMD EPYC), summing to 3.7 min.", "r²SCAN single point, 7 runs: from 29 s (10 atoms, 1,080 k-points) to 69 s (30 atoms, 72 k-points, cell with vacuum) on 16 vCPUs (AMD EPYC), summing to 5.4 min.", "Together these used 4.3 vCPU-hours.", "These runs were for 4 cuts of its faces together."]}}